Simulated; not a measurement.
{"formula": "ZrSe2I2", "space_group": "C2/m", "property": "relaxed structure and formation energy", "method": {"name": "r²SCAN+rVV10", "program": "dft", "known_error": "On layered crystals in our tests, it missed measured formation enthalpies by 0.08 eV per atom and volumes by 1.9% on average. Its competing phases and elements may have used any of our builds. Put on one zero, their energies agreed within 0.13 meV per atom in nine of ten, but about one magnetic run in fifty ended in another state."}, "notes": ["The values with spin–orbit coupling rest on a further run, with no atom moved. All the others leave it out.", "The hull is built from a list of measured and predicted phases of these elements, in the same method. Most of those were relaxed by a learned potential and then loosely by DFT, which in a few left the potential's cell as it was.", "In our tests the cohesive energies of 22 transition metals missed by 0.4 eV per atom on average, and a compound carries its elements' errors in proportion.", "A label such as Se1 counts that element's sites, in the structure's order.", "The gap in r²SCAN+rVV10 is typically 20 to 30% too narrow, by our tests.", "With spin–orbit coupling a gap in r²SCAN+rVV10 is usually too narrow, so it needn't be nearer the real one than the gap without."], "structure": {"cell": {"a": 7.294, "b": 12.768, "c": 7.494, "beta": 110.71}, "sites": [["Zr", "4g", 0, 0.1361, 0], ["Se", "4i", 0.1232, 0, 0.307], ["Se", "4i", 0.3096, 0, 0.1107], ["I", "8j", 0.237, 0.2043, 0.7556]], "relaxed_in": "r²SCAN+rVV10", "before_relaxation": {"source": "a calculated one, made by putting other elements into a structure from the Materials Project or the Crystallography Open Database and relaxing it with the learned potential PET-OMat", "space_group": "C2/m", "cell": {"a": 7.353, "b": 12.944, "c": 8.208, "beta": 110.44}, "sites": [["Zr", "4g", 0, 0.1366, 0], ["Se", "4i", 0.1198, 0, 0.2807], ["Se", "4i", 0.3049, 0, 0.0975], ["I", "8j", 0.2345, 0.2061, 0.7754]]}}, "values": {"formation_energy_eV_per_atom": -1.036, "energy_above_hull_meV_per_atom": 0, "cohesive_energy_eV_per_atom": 3.89, "band_gap_eV": 1.37, "gap_is_direct": false, "least_direct_gap_eV": 1.41, "density_g_per_cm3": 5.12, "volume_Å3_per_atom": 32.64, "magnetic_order": "none", "formation_energy_with_spin_orbit_eV_per_atom": -1.027, "band_gap_with_spin_orbit_eV": 1.24, "least_direct_gap_with_spin_orbit_eV": 1.3, "dimensions_of_bonding": 2, "is_polar": false, "nearest_neighbours_Å": {"Se–Se": 2.33, "Zr–Se": 2.74, "Zr–I": 2.95}, "neighbours": {"Zr": "4 Se (2 at 2.74 and 2 at 2.77 Å) and 4 I (2 at 2.95 and 2 at 3.06 Å)", "Se1": "1 Se at 2.33 Å and 2 Zr at 2.77 Å", "Se2": "1 Se at 2.33 Å and 2 Zr at 2.74 Å", "I": "2 Zr at 2.95 and 3.06 Å (102° apart)"}, "shortest_distances_of_other_pairs_Å": {"Zr–Zr": 3.47}, "lowest_mixture_of_other_formulas": [{"formula": "ZrI4", "space_group": "P2/c", "share_of_atoms": 0.5, "formation_energy_eV_per_atom": -1.061, "structure_is_from": "the Materials Project"}, {"formula": "ZrSe3", "space_group": "P2_1/m", "share_of_atoms": 0.4, "formation_energy_eV_per_atom": -1.243, "structure_is_from": "the Materials Project"}, {"formula": "Se", "share_of_atoms": 0.1}], "energy_above_that_mixture_meV_per_atom": -8}, "notes_on_the_results": {"notes": ["DFT reaches this structure both by itself and after a learned potential has taken the relaxation's first steps. No distortion of lower symmetry was looked for, except any that an order of spins or orbitals brings, so the crystal may be unstable against one.", "Through its 4 Se and 4 I, Zr shares a face with 1 Zr, and edges with 2 Zr.", "The strongest bonds, judged by their lengths, form layers, and the shortest contact between those is Se–Se at 3.91 Å.", "The formation energy is relative to ω-Zr (lower in r²SCAN+rVV10 than its usual form), trigonal Se and solid I₂.", "Another structure of this formula, one from Alexandria in space group P-1, lies 3 meV per atom below the crystal, which counts as a tie, and has nearly the same volume.", "No moments survive from a start with parallel spins.", "The band gap is indirect, from a point near k = (0.37, 0, −0.44) to a point near k = (0.5, 0, −0.62). At their nearest, the two edges' k-points lie 0.17 Å⁻¹ apart. The least direct gap lies at a point near k = (0.43, 0, −0.56). Here k is in the reciprocal axes of the conventional cell."]}, "run_times": {"relaxation_and_ground_state": ["r²SCAN+rVV10 single point, 3 runs (10 atoms, 3×3×3 k-mesh): from 9 s to 15 s (both of those: spin-polarised) on 4 vCPUs, summing to 34 s.", "r²SCAN+rVV10 relaxation, 4 runs (10 atoms): from 12 s (3×3×3 k-mesh, 4 steps) to 26 s (5×5×5 k-mesh, 2 steps) on 4 vCPUs (Intel Xeon), summing to 76 s.", "r²SCAN+rVV10 single point with band energies, 3 runs (10 atoms, 40 k-points): from 19 s (bands at 68 k-points) to 34 s (bands at 40 k-points) on 4 vCPUs (Intel Xeon), summing to 83 s.", "r²SCAN+rVV10+SOC single point with band energies (10 atoms, 3×3×3 k-mesh, bands at 14 k-points): 22 s on 4 vCPUs (Intel Xeon 6975P-C).", "r²SCAN+rVV10+SOC single point with band energies (10 atoms, 3×3×3 k-mesh, with a search for the band edges over many further k-points): 14 s on 16 vCPUs (AMD EPYC).", "Together these used 18 vCPU-minutes."]}}